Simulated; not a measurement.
{"formula": "TmCd", "space_group": "Pm-3m", "property": "the elastic constants, and the bulk, shear and Young's moduli", "method": {"name": "small strains, starting from the crystal as relaxed in r²SCAN", "program": "our DFT code", "run_in": "r²SCAN", "as_run": ["Our DFT code strained the relaxed crystal, in r²SCAN."], "in_general": "The cell is strained slightly along each independent direction, its atoms are relaxed, and the elastic constants are read from the stresses, in the ground state's own method and magnetic order. The moduli are Hill's means for a dense polycrystal at 0 K. They say how a perfect crystal gives at first, and nothing of when it yields or breaks. Our DFT code, VASP or ABINIT gives the forces and stresses, and our own scripts fit the constants to them. Outside our DFT code they also relax the atoms, and they correct VASP's stress for its cutoff.", "caveats": ["Our PAW files hold the 4f electrons of Tm in the core, as those of a trivalent ion, so its 4f moments and levels are left out unless a method treats that shell by name."]}, "notes": ["Our DFT code strained the relaxed crystal, in r²SCAN."], "structure": {"cell": {"a": 3.668}, "sites": [["Tm", "1a", 0, 0, 0], ["Cd", "1b", 0.5, 0.5, 0.5]], "relaxed_in": "r²SCAN", "starting_structure": "a measured one from the Crystallography Open Database"}, "values": {"bulk_modulus_in_GPa": 67, "shear_modulus_in_GPa": 33, "Young's_modulus_in_GPa": 84}, "notes_on_the_results": {"notes": ["Elastic constants in GPa (atoms relaxed under strains of about 2%): C₁₁ = 88.7, C₁₂ = 55.6, C₄₄ = 51.6.", "A polycrystal, by Hill's mean: bulk modulus 66.6 GPa, shear modulus 32.8 GPa, Young's modulus 84.4 GPa, Poisson's ratio 0.29."]}, "run_times": {"this_calculation": ["Our DFT code, r²SCAN relaxation in a fixed cell for the elastic constants, 2 runs (2 atoms, 22×22×22 k-mesh, 1 step): 17 to 25 s each on 16 vCPUs."]}}